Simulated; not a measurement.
{"formula": "CdP2", "space_group": "Pna2_1", "property": "lattice thermal conductivity", "of": {"temperature_K": 600}, "method": {"name": "the phonons' Boltzmann equation with three-phonon, four-phonon and isotope scattering, and wave-like tunnelling between branches, on forces from r²SCAN", "program": "The DFT code, phono3py 4.13 and FourPhonon 1.3, with our own scripts for the force constants", "known_error": "In our test of r²SCAN near 300 K on 44 crystals that are bonded in three dimensions, it lay typically 13% above single crystals' measured values and 50% above polycrystals', and one in ten was off by a factor of 2."}, "notes": ["The conductivity is a mean over directions, for the perfect lattice as it is at 0 K, whether or not that survives to this temperature.", "The force constants were fitted to the forces in 118 randomly displaced supercells, with Born charges found by perturbation theory with r²SCAN.", "The strongest bonds set the cubic forces' share, which says little of a loosely held atom.", "The carriers' medians are weighted by the heat that each mode carries, and that of the free path needn't be the product of the other two. These medians follow whichever modes still carry the heat, so more scattering can raise them.", "Branches are counted from the lowest at each wavevector.", "The phonons' mesh has 847 wavevectors, and a listed mode's share of the heat is that of all its equivalent wavevectors together. The modes nearest Γ also stand for the longer waves that the mesh misses, so their shares, and those of the lowest frequencies, depend on the mesh. The four-phonon rates are sampled at random, so the lifetime and share of a mode that is scattered mostly that way can be far off.", "Tunnelling between branches is in the conductivity, and is left out of the shares of the heat and of the medians. Tunnelling isn't calculated again for any figure in grains, with one isotope or without four-phonon scattering.", "The grains' walls are taken to scatter every phonon.", "Wavevectors q are in the reciprocal axes of the conventional cell.", "The remaining notes are on the crystal's structure and ground state.", "The gap in r²SCAN is typically 20 to 30% too narrow, by our tests."], "structure": {"cell": {"a": 9.932, "b": 5.434, "c": 5.202}, "sites": [["Cd", "4a", 0.1521, 0.101, 0], ["P", "4a", 0.0065, 0.7259, 0.1488], ["P", "4a", 0.1201, 0.441, 0.3456]], "relaxed_in": "r²SCAN", "starting_structure": "a measured one from the Crystallography Open Database"}, "values": {"conductivity_W_per_m_K": 4.2, "conductivity_by_axis_W_per_m_K": {"a": 4.0, "b": 3.9, "c": 4.6}, "isotopically_pure_conductivity_W_per_m_K": 4.2, "conductivity_in_100_nm_grains_W_per_m_K": 1.8, "lattice_thermal_diffusivity_mm2_per_s": 2.4, "isochoric_heat_capacity_MJ_per_m3_K": 1.71, "heat_carriers": {"median_free_path_nm": 150, "median_speed_km_per_s": 2.4, "median_lifetime_ps": 55, "percent_of_heat_capacity_that_carries_half_the_heat": 0.26}, "frequency_below_which_heat_is_carried_cm-1": {"50%": 31, "90%": 63}, "percent_of_heat_by_frequency_cm-1": {"0 to 20": 24, "20 to 40": 44, "40 to 60": 20, "60 to 80": 3, "80 to 100": 2, "100 to 120": 2, "over 120": 4}, "percent_of_heat_by_branch": {"1": 35, "2": 32, "3": 20, "4": 3, "5": 2, "6": 0, "7 to 36": 8}, "modes_that_carry_the_most_heat": [{"branch": 2, "at": "q = (1/7, 0, 0)", "equivalent_wavevectors": 2, "frequency_cm-1": 13, "speed_km_per_s": 2.7, "lifetime_ps": 370, "percent_of_heat": 3.5}, {"branch": 1, "at": "q = (1/7, 0, 1/11)", "equivalent_wavevectors": 4, "frequency_cm-1": 19, "speed_km_per_s": 2.4, "lifetime_ps": 200, "percent_of_heat": 3.1}, {"branch": 1, "at": "q = (1/7, 0, 0)", "equivalent_wavevectors": 2, "frequency_cm-1": 13, "speed_km_per_s": 2.7, "lifetime_ps": 320, "percent_of_heat": 3.0}, {"branch": 1, "at": "q = (1/7, 1/11, 1/11)", "equivalent_wavevectors": 8, "frequency_cm-1": 22, "speed_km_per_s": 2.3, "lifetime_ps": 110, "percent_of_heat": 2.7}, {"branch": 1, "at": "q = (0, 0, 1/11)", "equivalent_wavevectors": 2, "frequency_cm-1": 16, "speed_km_per_s": 2.6, "lifetime_ps": 230, "percent_of_heat": 2.7}, {"branch": 1, "at": "q = (0, 1/11, 1/11)", "equivalent_wavevectors": 4, "frequency_cm-1": 18, "speed_km_per_s": 2.2, "lifetime_ps": 200, "percent_of_heat": 2.7}, {"branch": 2, "at": "q = (0, 1/11, 0)", "equivalent_wavevectors": 2, "frequency_cm-1": 17, "speed_km_per_s": 3.0, "lifetime_ps": 180, "percent_of_heat": 2.7}, {"branch": 3, "at": "q = (0, 0, 1/11)", "equivalent_wavevectors": 2, "frequency_cm-1": 26, "speed_km_per_s": 4.4, "lifetime_ps": 78, "percent_of_heat": 2.6}], "heat_capacity_weighted_anharmonic_linewidth_percent_of_frequency": 2.5, "cubic_forces_at_classical_thermal_displacements_percent_of_harmonic": 25, "four_phonon_percent_of_heat_carrying_phonons_scattering": 17, "tunnelling_percent_of_conductivity": 2}, "ground_state": {"method": "r²SCAN", "program": "dft", "energy_above_hull_meV_per_atom": 0, "magnetic_order": "none"}, "notes_on_the_results": {"notes": ["The conductivity would be 21% higher without four-phonon scattering, and unchanged in the relaxation-time approximation.", "Our own correction for the longest sound waves, which phono3py's mesh samples poorly, gives 19% of the conductivity.", "A separate calculation of its harmonic spectrum, by frozen waves, found no imaginary mode at its own wavevectors."]}, "run_times": {"this_property": ["Drawing of randomly displaced supercells: 2 s on 4 vCPUs (Intel Xeon).", "r²SCAN single point, 118 runs: from 8 s (36 atoms, 12 k-points) to 62 s (60 atoms, 12 k-points) on 16 vCPUs, summing to 41 min.", "r²SCAN single point, 4 runs (36 atoms): from 29 s (6 k-points) to 32 s (8 k-points) on 4 vCPUs (AMD EPYC), summing to 2.0 min.", "r²SCAN DFPT permittivity and Born charges with their ground state (12 atoms, 75 k-points, 144-point k-mesh for the field's response in a reduced basis): 2.0 min on 16 vCPUs (AMD EPYC).", "phono3py and FourPhonon, phonon Boltzmann transport with three-phonon scattering and randomly sampled four-phonon processes, after a fit of force constants to given forces (12 atoms, 847 three-phonon q-points): 4.0 min on 16 vCPUs (Intel Xeon).", "Together these used 13 vCPU-hours."]}}